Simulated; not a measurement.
{"formula": "Ca6LaZn2", "space_group": "C2/m", "property": "electric field gradients and quadrupole couplings", "method": {"name": "r²SCAN", "program": "dft", "known_error": "These runs use the DFT code's usual PAW data, as the ground state did."}, "notes": ["The gradients are for atoms at rest. Vzz is the tensor's principal value of largest size. A coupling is the size of eQVzz/h, for the isotope's tabulated quadrupole moment Q (Stone, IAEA, INDC(NDS)-0833, 2021). A site's number counts its element's sites in the structure's order.", "The gradients are those of the magnetic state, whose order, uneven filling of the orbitals or slight distortion can give a site a gradient or an asymmetry that the structure's symmetry forbids. Where it makes a site's atoms differ, the largest is given. An NQR line leaves out the hyperfine field of that order, which would split it.", "The remaining notes are on the crystal's structure and ground state.", "r²SCAN can give a metal moments that are too large, or that the real one lacks, and can choose the wrong order."], "caution": "Some of these results are doubtful; see the notes after them.", "structure": {"cell": {"a": 13.461, "b": 3.77, "c": 13.125, "beta": 111.4}, "sites": [["Ca", "4i", 0.0462, 0, 0.3118], ["Ca", "4i", 0.3059, 0, 0.1267], ["Ca", "4i", 0.3298, 0, 0.4066], ["La", "2a", 0, 0, 0], ["Zn", "4i", 0.3398, 0, 0.8006]], "relaxed_in": "r²SCAN", "starting_structure": "a calculated one from the Alexandria database"}, "values": {"sites": {"Ca1": {"Vzz_1e21_V_per_m2": -1.25, "asymmetry": 0.96, "isotope": "43Ca", "quadrupole_coupling_size_MHz": 1.24, "highest_NQR_line_MHz": 0.239}, "Ca2": {"Vzz_1e21_V_per_m2": 1.51, "asymmetry": 0.85, "isotope": "43Ca", "quadrupole_coupling_size_MHz": 1.48, "highest_NQR_line_MHz": 0.293}, "Ca3": {"Vzz_1e21_V_per_m2": -0.59, "asymmetry": 0.5, "isotope": "43Ca", "quadrupole_coupling_size_MHz": 0.578, "highest_NQR_line_MHz": 0.121}, "La": {"Vzz_1e21_V_per_m2": -7.58, "asymmetry": 0.18, "Vzz_axis": "at 35° to its shortest bond (to Zn)", "isotope": "139La", "quadrupole_coupling_size_MHz": 37.7, "highest_NQR_line_MHz": 8.06}, "Zn": {"Vzz_1e21_V_per_m2": -1.63, "asymmetry": 0.43, "isotope": "67Zn", "quadrupole_coupling_size_MHz": 4.8, "highest_NQR_line_MHz": 1.39}}}, "ground_state": {"method": "r²SCAN", "program": "dft", "energy_above_hull_meV_per_atom": null, "magnetic_order": "antiferromagnetic", "kind_of_order_is_decided_in_this_method": false}, "notes_on_the_results": {"notes": ["At Ca1, Ca2, Ca3 and Zn, a coarser mesh of k-points may change the gradient by up to a quarter, or by 0.04 × 10²¹ V/m² where it is small.", "Where the asymmetry is near 1, Vzz's sign and axis say little.", "The remaining notes are on the crystal's structure and ground state.", "The magnetic order is undecided, since the lowest states are too close to rank with confidence.", "We don't give the energy above the hull, which is in doubt."]}, "run_times": {"this_property": ["r²SCAN single point with electric field gradients (18 atoms, 320 k-points, spin-polarised): 7.0 min on 16 vCPUs (Intel Xeon).", "r²SCAN single point with electric field gradients on a coarser k-mesh as a check (18 atoms, 160 k-points, spin-polarised): 2.1 min on 16 vCPUs (Intel Xeon).", "Together these used 2.4 vCPU-hours."]}}